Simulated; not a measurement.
{"formula": "Ca2SnRuO6", "space_group": "P2_1/c", "property": "band gap and magnetic moments under pressure", "method": {"name": "r²SCAN, from cells of slightly less and more volume with the shape and atoms relaxed, at 0 K", "program": "dft", "known_error": "In our tests of r²SCAN on nine mostly stiff crystals without moments, the gap's dE/d ln V was on average 1.0 eV from the measured one and its dE/dP 7 meV per GPa, though a soft crystal's error per GPa can be many times that, and those tests say nothing of a magnet's slopes."}, "notes": ["The slopes leave out spin–orbit coupling, which can change them.", "The remaining notes are on the crystal's structure and ground state.", "The magnetic orders were compared without spin–orbit coupling, which is strong on Ru, and can change which is lowest.", "r²SCAN can choose the wrong magnetic order, or give one to a crystal that really has none."], "caution": "Some of these results are doubtful; see the notes after them.", "values": {"gap_slope_with_pressure_meV_per_GPa": 0.5, "gap_slope_with_log_volume_eV": -0.09, "least_direct_gap_slope_with_log_volume_eV": 0.29, "log_moment_slope_with_log_volume": 0.21, "hydrostatic_bulk_modulus_GPa": 173}, "structure": {"cell": {"a": 5.424, "b": 5.639, "c": 9.441, "beta": 124.23}, "sites": [["Ca", "4e", 0.2655, 0.0562, 0.7504], ["Sn", "2a", 0, 0, 0], ["Ru", "2d", 0.5, 0, 0.5], ["O", "4e", 0.1494, 0.0385, 0.2521], ["O", "4e", 0.2583, 0.6965, 0.0499], ["O", "4e", 0.3586, 0.2035, 0.0559]], "relaxed_in": "r²SCAN", "starting_structure": "a calculated one from the Alexandria database"}, "ground_state": {"method": "r²SCAN", "program": "dft", "energy_above_hull_meV_per_atom": 39, "band_gap_eV": 0.51, "band_gap_with_spin_orbit_eV": 0.48, "magnetic_order": "antiferromagnetic"}, "notes_on_the_results": {"notes": ["With 2% less and more volume (steps of 0.02 in ln V), and the shape and atoms relaxed, in the same magnetic order, the pressure changes by +3.62 and −3.32 GPa, which is a bulk modulus of 173 GPa. Each 1% of volume changes a by 0.37%, b by 0.27% and c by 0.38%, and the angles too.", "The r²SCAN gap changes by +1 meV when squeezed and by −3 meV when stretched, so dE/d ln V is −0.09 eV and dE/dP is 0.5 meV per GPa. The two sides differ, so that slope is rough.", "The least direct gap changes by −3 meV when squeezed and by +9 meV when stretched, so its dE/d ln V is 0.29 eV and its dE/dP is −1.7 meV per GPa. The two sides differ, so that slope is rough.", "The integral of the spin density's size, which is 0.21 μB per atom, changes by −0.42% when squeezed and by +0.43% when stretched, so d ln m/d ln V is 0.21.", "A slope of under 1 eV in the volume is within the method's error, so even its sign is unsure.", "The remaining notes are on the crystal's structure and ground state.", "Without a U, the gap in r²SCAN of a compound with moments on an open d shell can be several times too narrow."]}, "run_times": {"this_property": ["r²SCAN relaxation in a fixed cell, 7 runs (20 atoms, 160 k-points, spin-polarised): from 41 s (2 steps) to 2.0 min (6 steps) on 16 vCPUs, summing to 9.0 min.", "r²SCAN single point with band energies, 3 runs (20 atoms, 160 k-points, spin-polarised): from 32 s (bands at 115 k-points) to 40 s (bands at 66 k-points) on 16 vCPUs (AMD EPYC), summing to 1.8 min.", "Together these used 2.9 vCPU-hours."]}}